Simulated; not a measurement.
{"material": "amorphous SiO₂/largely crystalline HfO₂ with an oxide layer of 75% Al and 25% Gd", "family": "dipole layers between amorphous silica and largely crystalline hafnia", "design": {"dopant": "Al", "codopant": "Gd", "share": 25}, "added_cations_1e14_per_cm2": {"Al": 5.44, "Gd": 1.81}, "method": "Learned potentials made this structure. NEP89 quenched the two films, and PET-MAD relaxed them, and then, with every mass set to 25 u, melted the middle of the stack at 5000 K, held it at 3200 K for 4.5 ps, cooled it to 1400 K in 9 ps and then to 100 K, and relaxed it. r²SCAN in VASP at 420 eV (PAW, Γ point, dipole correction) then relaxed it for up to 12 steps, towards 0.12 eV/Å. Atoms tagged 0 stayed where the potentials put them, and those tagged 2 moved as one body. A threshold shift is the vacuum step of a blank, which is the same stack with a layer of HfO₂, less this stack's. The learned potential is poor for open 4f shells, so it melted Y in place of Gd, and only the DFT relaxation tells the two apart. There Gd is trivalent, with its 4f electrons held in the core, so their levels are left out of the gap. Our DFT code has no PAW file of Eu, Gd or Yb with 4f in the core, so VASP calculated these cells. The undoped ones are our DFT code's.", "check_against_measurements": "This method missed its check: for six elements, differences between mean shifts were 0.32 V off, where 0.25 was allowed and predicting no change gives 0.44. That supports a large change's direction, and not its size. The other quantities are unchecked. Measured with Al alone, in other stacks: +40 mV for each 10¹⁴/cm² (Suarez-Segovia et al., IEEE Electron Device Letters), and +0.12 V for 0.56 nm of its oxide (Zheng et al., IEEE Transactions on Electron Devices, 2022). Measured with Gd alone, in other stacks: about −0.35 V from a cap of unknown dose, though +0.11 V without the gate's silicon overlayer (Caraveo-Frescas et al., Applied Physics Letters, 2012).", "limits": "There is no silicon channel, gate metal or fixed charge, and the layer was put at the interface by hand. The potentials have no explicit long-range electrostatics. PET-MAD's energies favour large dipoles more than r²SCAN's do, so it probably exaggerates differences between layers. The slab's free faces can set its gap. The melt's height is fixed by an assumed volume for each oxide, which the added thickness mostly repeats.", "note": "This is one small glass. Its step scatters from glass to glass by 0.6 to 1.2 V, depending on the layer, so only the mean of many is a prediction. A state's shares are of its weight inside VASP's PAW spheres, and another division would give other shares.", "zero_of_the_shifts": "The blank only adds HfO₂ to HfO₂, which should shift nothing, yet its vacuum step lies 0.26 ± 0.05 V from that of the stack with no layer, for an unknown cause. So the zero of these shifts is unsure by about that much, and those from the blank were mostly more negative than the measured ones. This layer's mean shift is negative from the blank and positive from the stack with no layer, so the calculation doesn't show which way it moves a threshold.", "threshold_shift_of_all_cells_V": {"mean": -0.094, "standard_error": 0.076, "cells": 127, "mean_from_the_stack_with_no_layer": 0.171}, "r2SCAN": {"vacuum_step_hafnia_less_silica_eV": -0.974, "slab_gap_eV": 4.081, "highest_filled_state_shares": {"O": 0.96, "Si": 0.0, "Hf": 0.04, "Al": 0.0, "Gd": 0.0}, "lowest_empty_state_shares": {"O": 0.21, "Si": 0.03, "Hf": 0.46, "Al": 0.03, "Gd": 0.27}, "threshold_shift_V": -0.97, "largest_force_left_eV_per_angstrom": 0.079, "dopants": {"Al": {"effective_coordination_number": 4.12, "oxygen_bond_angstrom": 1.808, "share_of_its_oxygens_on_Si": 0.29, "share_of_its_oxygens_on_Hf": 0.76}, "Gd": {"effective_coordination_number": 5.1, "oxygen_bond_angstrom": 2.311, "share_of_its_oxygens_on_Si": 0.7, "share_of_its_oxygens_on_Hf": 0.5}}, "Si_O_Si_bridges": 42, "oxygens_on_one_Si": 12, "O_O_bonds": 0}, "structure_from_the_learned_potentials": {"cell_angstrom": [10.5, 10.5, 29.0], "elements": "O O O O O Si Si O Si Si Si Si O O O O O O Si O O O Si O Si Si O Si Si O O O O O O Si O O O O Si O O O O Si Si Si O O O Si Si Si O O O O O O O Si O O O Si O O Si Si O O Hf Hf O Hf Hf O Hf O O O O O Hf O O O O Hf O O Hf Hf Hf Hf Hf O Hf O O Hf Hf O O O O O O O O Hf O O Hf O Hf O O O O O Hf O O Hf O O O O O Hf O O O O Hf O Hf O O O Hf O Al O O Al O O O O O O Gd O O Al Al O Al Gd O Al", "tags": "11100010101011010011110001001100010111001110101101010011110111000111000021212112221112111112212111112221211122222222222121111112212221112112122211111111111111111111", "positions_angstrom": [[7.53, 0.793, 9.998], [1.485, 7.614, 10.081], [10.276, 8.283, 12.564], [3.056, 2.138, 5.404], [9.836, 2.84, 7.697], [6.588, 8.017, 8.654], [9.616, 6.812, 12.431], [6.633, 6.939, 7.45], [2.871, 8.262, 9.52], [5.746, 5.693, 6.962], [5.822, 3.939, 12.399], [9.728, 3.36, 6.143], [9.541, 9.576, 10.41], [3.454, 0.001, 13.069], [7.892, 8.933, 8.499], [2.841, 0.758, 10.653], [4.562, 0.267, 6.572], [6.863, 2.815, 7.637], [6.573, 6.652, 11.523], [1.784, 2.672, 12.04], [4.126, 3.987, 12.289], [6.401, 7.383, 10.111], [1.737, 2.535, 6.238], [1.404, 1.349, 7.314], [3.181, 6.99, 6.817], [1.005, 6.058, 10.129], [0.522, 5.616, 8.646], [4.098, 9.515, 7.438], [9.878, 9.768, 11.981], [6.595, 9.351, 14.291], [2.936, 9.624, 8.59], [5.341, 8.984, 8.327], [10.031, 4.957, 6.268], [6.484, 2.471, 12.1], [1.696, 6.51, 6.416], [1.428, 1.354, 11.099], [3.633, 8.746, 10.886], [3.438, 3.477, 17.794], [3.284, 7.019, 8.452], [5.412, 4.876, 8.323], [3.821, 10.265, 11.525], [0.532, 1.749, 9.823], [6.32, 5.069, 11.315], [1.871, 3.975, 7.006], [2.001, 4.874, 13.398], [6.883, 3.196, 6.042], [4.482, 3.224, 16.529], [2.516, 4.145, 12.025], [3.531, 8.483, 6.316], [9.669, 5.908, 13.821], [0.426, 2.668, 5.282], [5.88, 7.935, 14.101], [5.512, 3.273, 8.437], [0.095, 1.511, 8.27], [10.308, 5.978, 11.222], [8.043, 6.957, 12.103], [2.156, 5.022, 10.713], [0.663, 2.621, 15.132], [6.562, 4.777, 5.913], [5.344, 0.234, 11.211], [8.629, 10.42, 12.681], [8.535, 10.19, 9.306], [9.449, 0.382, 8.172], [4.343, 6.039, 6.237], [8.344, 2.953, 5.435], [6.28, 1.474, 10.801], [5.517, 2.576, 9.869], [5.532, 7.287, 12.641], [0.892, 5.282, 7.108], [4.426, 1.811, 6.195], [4.299, 2.592, 7.618], [5.72, 2.302, 5.347], [7.377, 1.741, 23.288], [2.028, 5.49, 18.287], [2.124, 0.598, 23.707], [9.249, 5.6, 18.15], [3.876, 1.748, 23.287], [3.916, 6.204, 18.241], [0.667, 4.614, 14.963], [2.121, 5.852, 23.715], [0.374, 3.001, 21.709], [9.124, 8.291, 23.656], [5.596, 9.267, 20.01], [7.135, 1.163, 18.707], [0.224, 2.824, 19.463], [5.629, 0.598, 23.71], [5.553, 3.733, 19.817], [9.165, 4.179, 15.626], [9.753, 1.787, 17.626], [3.644, 2.644, 19.617], [8.112, 9.378, 18.0], [0.372, 5.527, 21.9], [3.872, 7.002, 23.285], [0.341, 8.15, 19.558], [9.125, 9.659, 22.178], [7.626, 8.419, 16.346], [7.568, 2.87, 19.602], [4.212, 0.901, 18.756], [2.291, 10.413, 18.278], [1.852, 1.604, 19.359], [9.122, 5.85, 23.718], [0.373, 1.744, 23.288], [5.626, 9.662, 22.182], [8.8, 6.595, 16.437], [5.624, 5.854, 23.714], [2.24, 9.388, 20.043], [7.532, 4.365, 18.167], [2.116, 4.115, 19.972], [7.377, 0.276, 21.89], [5.624, 3.04, 23.662], [9.125, 3.036, 23.67], [2.123, 9.665, 22.179], [2.121, 8.293, 23.651], [0.373, 8.253, 21.698], [7.375, 6.998, 23.287], [0.373, 0.28, 21.892], [9.124, 4.408, 22.195], [7.384, 2.999, 21.709], [5.62, 8.294, 23.657], [3.441, 8.723, 17.862], [3.875, 8.254, 21.699], [2.081, 6.879, 19.86], [5.778, 5.468, 18.424], [0.493, 6.81, 17.998], [5.752, 9.685, 16.797], [7.312, 8.231, 19.598], [4.482, 7.866, 15.006], [7.379, 8.248, 21.7], [3.873, 5.526, 21.902], [9.226, 1.596, 19.994], [3.878, 0.28, 21.894], [5.624, 4.414, 22.192], [2.126, 3.039, 23.662], [9.038, 6.945, 19.606], [0.32, 4.257, 17.974], [9.2, 4.192, 20.038], [0.372, 7.0, 23.284], [6.901, 6.87, 14.852], [3.932, 7.813, 19.656], [9.123, 0.593, 23.708], [0.346, 9.84, 18.315], [7.376, 5.526, 21.901], [2.121, 4.412, 22.191], [3.876, 3.001, 21.705], [8.138, 10.438, 14.33], [0.666, 0.313, 12.104], [8.985, 9.275, 15.326], [9.124, 0.264, 18.682], [6.09, 4.524, 13.859], [5.197, 4.71, 16.459], [2.913, 10.484, 16.148], [2.062, 5.408, 16.071], [3.641, 3.11, 15.125], [5.474, 2.024, 16.715], [4.096, 5.33, 14.655], [9.105, 9.449, 20.136], [8.309, 1.459, 15.086], [8.261, 5.655, 15.031], [5.735, 0.667, 17.784], [6.792, 7.114, 17.886], [9.461, 2.359, 15.952], [2.497, 1.32, 14.482], [5.678, 6.672, 20.053], [4.151, 9.143, 16.287]]}, "structure_after_r2SCAN": {"cell_angstrom": [10.5, 10.5, 29.0], "elements": "O O O O O Si Si O Si Si Si Si O O O O O O Si O O O Si O Si Si O Si Si O O O O O O Si O O O O Si O O O O Si Si Si O O O Si Si Si O O O O O O O Si O O O Si O O Si Si O O Hf Hf O Hf Hf O Hf O O O O O Hf O O O O Hf O O Hf Hf Hf Hf Hf O Hf O O Hf Hf O O O O O O O O Hf O O Hf O Hf O O O O O Hf O O Hf O O O O O Hf O O O O Hf O Hf O O O Hf O Al O O Al O O O O O O Gd O O Al Al O Al Gd O Al", "tags": "11100010101011010011110001001100010111001110101101010011110111000111000021212112221112111112212111112221211122222222222121111112212221112112122211111111111111111111", "positions_angstrom": [[7.568, 0.775, 10.005], [1.498, 7.59, 10.094], [10.309, 8.224, 12.553], [3.056, 2.138, 5.404], [9.836, 2.84, 7.697], [6.588, 8.017, 8.654], [9.623, 6.757, 12.428], [6.633, 6.939, 7.45], [2.87, 8.25, 9.515], [5.746, 5.693, 6.962], [5.851, 3.894, 12.377], [9.728, 3.36, 6.143], [9.578, 9.538, 10.392], [3.503, -0.137, 13.063], [7.892, 8.933, 8.499], [2.866, 0.69, 10.663], [4.562, 0.267, 6.572], [6.863, 2.815, 7.637], [6.596, 6.588, 11.486], [1.822, 2.629, 11.998], [4.155, 3.978, 12.251], [6.4, 7.341, 10.088], [1.737, 2.535, 6.238], [1.404, 1.349, 7.314], [3.181, 6.99, 6.817], [1.017, 6.032, 10.133], [0.522, 5.616, 8.646], [4.098, 9.515, 7.438], [9.905, 9.708, 11.971], [6.562, 9.275, 14.188], [2.936, 9.624, 8.59], [5.341, 8.984, 8.327], [10.031, 4.957, 6.268], [6.506, 2.423, 12.086], [1.696, 6.51, 6.416], [1.455, 1.304, 11.087], [3.682, 8.69, 10.858], [3.431, 3.275, 17.731], [3.284, 7.019, 8.452], [5.412, 4.876, 8.323], [3.862, 10.197, 11.514], [0.556, 1.716, 9.816], [6.386, 4.997, 11.28], [1.871, 3.975, 7.006], [1.996, 4.799, 13.382], [6.883, 3.196, 6.042], [4.473, 3.044, 16.46], [2.537, 4.104, 12.004], [3.531, 8.483, 6.316], [9.658, 5.828, 13.801], [0.426, 2.668, 5.282], [5.886, 7.843, 14.041], [5.512, 3.273, 8.437], [0.095, 1.511, 8.27], [10.323, 5.929, 11.22], [8.062, 6.934, 12.056], [2.171, 4.99, 10.695], [0.65, 2.515, 15.091], [6.562, 4.777, 5.913], [5.369, 0.192, 11.174], [8.646, 10.339, 12.668], [8.56, 10.169, 9.31], [9.449, 0.382, 8.172], [4.343, 6.039, 6.237], [8.344, 2.953, 5.435], [6.301, 1.44, 10.785], [5.534, 2.545, 9.853], [5.526, 7.18, 12.592], [0.892, 5.282, 7.108], [4.426, 1.811, 6.195], [4.299, 2.592, 7.618], [5.72, 2.302, 5.347], [7.38, 1.478, 23.208], [2.034, 5.27, 18.25], [2.127, 0.335, 23.627], [9.266, 5.371, 18.096], [3.879, 1.485, 23.207], [3.92, 5.968, 18.216], [0.661, 4.494, 14.935], [2.124, 5.588, 23.635], [0.376, 2.738, 21.629], [9.127, 8.028, 23.576], [5.596, 9.032, 19.944], [7.118, 0.987, 18.632], [0.228, 2.59, 19.388], [5.632, 0.334, 23.63], [5.554, 3.515, 19.754], [9.162, 4.052, 15.579], [9.77, 1.601, 17.576], [3.642, 2.434, 19.546], [8.11, 9.196, 17.964], [0.374, 5.264, 21.82], [3.874, 6.738, 23.205], [0.34, 7.92, 19.492], [9.127, 9.396, 22.098], [7.632, 8.248, 16.331], [7.572, 2.657, 19.534], [4.214, 0.696, 18.7], [2.309, 10.189, 18.256], [1.861, 1.388, 19.282], [9.124, 5.586, 23.638], [0.376, 1.481, 23.208], [5.628, 9.399, 22.102], [8.764, 6.43, 16.425], [5.626, 5.59, 23.634], [2.246, 9.14, 19.976], [7.535, 4.176, 18.118], [2.117, 3.877, 19.911], [7.379, 0.013, 21.81], [5.626, 2.777, 23.582], [9.128, 2.773, 23.59], [2.126, 9.402, 22.099], [2.124, 8.029, 23.571], [0.376, 7.99, 21.618], [7.377, 6.735, 23.207], [0.376, 0.016, 21.812], [9.126, 4.145, 22.115], [7.386, 2.736, 21.629], [5.623, 8.031, 23.577], [3.467, 8.499, 17.816], [3.878, 7.99, 21.619], [2.079, 6.649, 19.794], [5.79, 5.264, 18.377], [0.486, 6.582, 17.952], [5.762, 9.505, 16.734], [7.305, 8.007, 19.538], [4.491, 7.729, 14.955], [7.382, 7.985, 21.62], [3.876, 5.263, 21.822], [9.231, 1.372, 19.928], [3.88, 0.016, 21.814], [5.627, 4.151, 22.112], [2.129, 2.776, 23.582], [9.018, 6.726, 19.518], [0.339, 4.04, 17.906], [9.217, 3.956, 19.956], [0.375, 6.737, 23.204], [6.918, 6.781, 14.783], [3.94, 7.57, 19.597], [9.126, 0.33, 23.628], [0.362, 9.623, 18.262], [7.379, 5.262, 21.821], [2.124, 4.149, 22.111], [3.879, 2.738, 21.625], [8.102, 10.308, 14.305], [0.689, 0.264, 12.093], [8.947, 9.109, 15.263], [9.155, 0.048, 18.632], [6.131, 4.457, 13.842], [5.204, 4.52, 16.423], [2.912, 10.289, 16.146], [2.066, 5.244, 16.039], [3.631, 2.963, 15.054], [5.436, 1.815, 16.623], [4.093, 5.258, 14.642], [9.12, 9.208, 20.068], [8.319, 1.318, 15.069], [8.244, 5.525, 14.991], [5.724, 0.487, 17.718], [6.722, 6.951, 17.814], [9.468, 2.231, 15.916], [2.465, 1.139, 14.49], [5.697, 6.438, 20.004], [4.157, 8.96, 16.256]]}, "run_times": ["melt and quench of 2 cells with the learned potential PET-MAD, 64 runs (164 atoms): 2,095 to 5,584 s each on 4 vCPUs (AMD EPYC, Intel Xeon).", "r²SCAN relaxation in VASP, 128 runs (164 atoms): 663 to 18,390 s each on 16 vCPUs (AMD EPYC, Intel Xeon).", "HSE06 single point in VASP, 4 runs (164 atoms): 1,049 to 1,639 s each on 16 vCPUs (AMD EPYC, Intel Xeon)."]}